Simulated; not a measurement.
{"formula": "Mg2TiIr5Si2", "space_group": "P4/mbm", "property": "Mössbauer parameters", "of": {"nucleus": "193Ir"}, "method": {"name": "r²SCAN", "program": "dft", "known_error": "These runs use's own PAW data, which differ from the ground state's."}, "notes": ["Spin–orbit coupling is left out, which can move the gradients at and beside Ir. In our tests it moved some heavy elements' by next to nothing, and Bi's in Bi₂Se₃ by over half."], "values": {"sites": {"Ir1": {"isomer_shift_mm_per_s": -0.05, "quadrupole_splitting_mm_per_s": 3.04, "Vzz_1e21_V_per_m2": 19.6, "asymmetry": 0.22, "Vzz_axis": "along c"}, "Ir2": {"isomer_shift_mm_per_s": 0.15, "quadrupole_splitting_mm_per_s": 3.82, "Vzz_1e21_V_per_m2": 24.6, "asymmetry": 0.17, "Vzz_axis": "along c"}}, "mean_isomer_shift_mm_per_s": 0.11}, "structure": {"cell": {"a": 9.441, "c": 3.353}, "sites": [["Mg", "4g", 0.172, 0.672, 0], ["Ti", "2a", 0, 0, 0], ["Ir", "2c", 0, 0.5, 0.5], ["Ir", "8j", 0.0721, 0.2051, 0.5], ["Si", "4g", 0.3719, 0.8719, 0]], "relaxed_in": "r²SCAN", "starting_structure": "a calculated one from the Alexandria database"}, "ground_state": {"method": "r²SCAN", "program": "dft", "energy_above_hull_meV_per_atom": 92, "magnetic_order": "none"}, "notes_on_the_results": {"notes": ["The parameters are for atoms at rest. Velocities are for the γ ray of 73 keV. The splitting has the sign of eQVzz, for the ground level's tabulated quadrupole moment Q of +751 mb (Stone, IAEA, INDC(NDS)-0833, 2021). A site's number counts its element's sites in the structure's order.", "By Löwdin's projections in the DFT code, Ir1's d orbitals hold 8.31 electrons, and dxy + dx²−y² − (dxz + dyz)/2 − dz² is +0.01, with z along the axis of Vzz; Ir2's d orbitals hold 8.22 electrons, and dxy + dx²−y² − (dxz + dyz)/2 − dz² is +0.01, with z along the axis of Vzz. These counts move charge from anions to cations, so they compare only between sites with like neighbours, and to about 0.03 electron. A positive imbalance makes Vzz more positive, but uneven p orbitals, which aren't counted, often outweigh it.", "The isomer shift is against Ir metal, from the density at the nucleus by a straight line that is fitted to the measured shifts of 7 sites. So few sites make the known error itself unsure, and five of them are complex ions, which we calculated in salts of our own choice."]}, "run_times": {"this_property": ["r²SCAN single point with electric field gradients (20 atoms, 600 k-points): 90 s on 4 vCPUs (Intel Xeon).", "r²SCAN single point with electric field gradients on a coarser k-mesh as a check (20 atoms, 288 k-points): 41 s on 4 vCPUs (Intel Xeon).", "r²SCAN single point (20 atoms, 288 k-points): 19 s on 16 vCPUs (Intel Xeon).", "Together these used 14 vCPU-minutes."]}}